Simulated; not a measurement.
{"formula": "C12H12CdCl2N2", "space_group": "C2/c", "property": "band gap", "method": {"name": "HSE06, without phonons or spin–orbit coupling, but for the values that name the coupling", "program": "dft", "known_error": "In our tests on 150 semiconductors to which it gave 1 to 4 eV, HSE06 missed the measured gap by 0.3 eV on average, and was up to about 1 eV too narrow in ionic ones."}, "notes": ["Coordinates of k are in the reciprocal axes of the conventional cell."], "structure": {"cell": {"a": 19.639, "b": 9.217, "c": 7.097, "beta": 105.62}, "sites": [["N", "8f", 0.0645, 0.2041, 0.3815], ["H", "8f", 0.0504, 0.1583, 0.8327], ["H", "8f", 0.1492, 0.3187, 0.5457], ["H", "8f", 0.1699, 0.1458, 0.0454], ["H", "8f", 0.2358, 0.2855, 0.3044], ["H", "8f", 0.2493, 0.0679, 0.8385], ["H", "8f", 0.2167, 0.4647, 0.3612], ["Cd", "4e", 0, 0.4136, 0.25], ["C", "8f", 0.0359, 0.0751, 0.3179], ["C", "8f", 0.0731, 0.053, 0.8786], ["C", "8f", 0.13, 0.2104, 0.4988], ["C", "8f", 0.1411, 0.0456, -0.0004], ["C", "8f", 0.172, 0.0886, 0.5606], ["C", "8f", 0.2457, 0.1026, 0.6889], ["Cl", "8f", 0.0826, 0.4174, 0.9959]], "relaxed_in": "r²SCAN+rVV10", "starting_structure": "a measured one from the Crystallography Open Database"}, "values": {"band_gap_eV": 3.69, "gap_type": "direct", "valence_top_at": "zone-boundary point k = (1, 0, 0)", "conduction_bottom_at": "zone-boundary point k = (1, 0, 0)", "least_direct_gap_eV": 3.69, "band_gap_with_spin_orbit_eV": 3.69}, "ground_state": {"method": "r²SCAN+rVV10", "program": "dft", "energy_above_hull_meV_per_atom": 153, "band_gap_eV": 3.01, "magnetic_order": "none"}, "notes_on_the_results": {"notes": ["Spin–orbit coupling doesn't change the gap in r²SCAN on this structure, and so is taken not to change HSE06's.", "The remaining notes are on the crystal's structure and ground state.", "Its volume ends 5% smaller than in the measured structure from which it began. The calculation leaves out thermal and zero-point expansion."]}, "run_times": {"this_property": ["HSE06 single point with band energies (58 atoms, 9 k-points, bands at 5 k-points): 55 s on 16 vCPUs (AMD EPYC).", "r²SCAN single point, 2 runs (58 atoms): 11 s (16 k-points) and 17 s (64 k-points) on 16 vCPUs (AMD EPYC).", "r²SCAN single point with band energies, 2 runs (58 atoms, 16 k-points): 8 s (bands at 10 k-points) and 19 s (bands at 46 k-points) on 16 vCPUs (AMD EPYC).", "r²SCAN+SOC single point with band energies (58 atoms, 16 k-points, with a search for the band edges over many further k-points): 40 s on 16 vCPUs (AMD EPYC).", "Together these used 40 vCPU-minutes.", "Of these, the runs added for a study of the band edges with spin–orbit coupling (methods run: r²SCAN, r²SCAN+SOC) used 25 vCPU-minutes.", "A calculation may also rest on runs that weren't added for it."]}}